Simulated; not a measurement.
{"material": "amorphous Nd₀.₉In₀.₁O₁.₅ on Ge", "family": "amorphous insulators on silicon, germanium and other cubic channels", "design": {"channel": "Ge", "host": "Nd", "guest": "In", "share": 0.1, "nitrogen": 0}, "what": "one cell of amorphous Nd₀.₉In₀.₁O₁.₅", "formula": "In4Nd34O57", "method": "Quenched from the melt with the learned potential PET-MAD, which also gave the vibrations, and relaxed with its cell in r²SCAN (our DFT code). The gap with vibrations is from one snapshot, so its difference from the gap at rest is noisy. A gap is at Γ. It passes over one filled level for every 20 anions, and up to as many empty ones that are spread over fewer than ten atoms. The optical permittivity is from r²SCAN in VASP.", "check_against_measurements": {"summary": "This method failed its check, against internal photoemission from one group on 12 channels and photoemission from seven groups on silicon. Between channels, a change in the insulator's conduction edge over the channel's valence edge was 0.68 eV off (root mean square), where 0.5 was allowed and predicting no change gives 0.70. A change of insulator was 0.69 eV off for electrons, against 0.64, and 0.87 for holes, against 0.92. Without silica, both were about twice as far off as predicting no change. Against internal photoemission, the conduction edges of insulators other than silica lay 0.5 eV too low on silicon, on average, and 0.5 eV too high on germanium. Barriers for holes were 0.7 eV too high on average, and Al₂O₃'s and HfO₂'s on silicon 0.9 to 2.3 eV too high. Nine of the alloy channels weren't compared, SiGe among them. The channel's gap, which the barrier for electrons subtracts, is unchecked, as are the density, the permittivity and the bonds.", "properties": {}}, "known_limit": "Where our DFT code holds a lanthanide's 4f shell in the core, it uses pslibrary's PAW files with an added f projector. That projector was set by agreement with VASP, so a repeat in VASP isn't wholly independent.", "caveats": ["The learned potential treated Nd as La. DFT has Nd with its 4f shell in the core, so the edges leave out any 4f levels.", "By our own rule, a cell is partly crystallised if its cations' strongest Bragg peak is over half a perfect crystal's. Glassy ones have 0.15 to 0.4 of it, and some lie between.", "The hybrid's gaps of these glasses can miss those of real films by about 2 eV either way. Silica's is 9.9 eV against a measured 8.9 (Afanas'ev and Stesmans, 2000)."], "quench_ps": 13.8, "partly_crystallised": false, "density_g_cm3": 6.944, "optical_permittivity_zz": 4.305, "gap_ev": {"r2scan": 3.173, "hse06": 4.113, "dielectric_dependent_pbe0": 4.691, "dielectric_dependent_pbe0_with_vibrations": 4.311}, "cations": {"In": {"anions_around": 4.75, "median_bond_angstrom": 2.129}, "Nd": {"anions_around": 6.794, "median_bond_angstrom": 2.416}}, "largest_force_left_ev_angstrom": 0.092, "structure_from_learned_potential": {"lattice_angstrom": [[11.757, 0.0, 0.0], [0.0, 11.757, 0.0], [0.0, 0.0, 11.757]], "sites_fractional": [["Nd", 0.6259, 0.1577, 0.1031], ["Nd", 0.4644, 0.1306, 0.3538], ["O", 0.3469, 0.6259, 0.6183], ["In", 0.675, 0.0723, 0.807], ["O", 0.4385, 0.2245, 0.1727], ["O", 0.6269, 0.5576, 0.2412], ["O", 0.4403, 0.4878, 0.4155], ["Nd", 0.1172, 0.281, 0.3135], ["O", 0.4023, 0.2401, 0.7304], ["Nd", 0.3664, 0.8208, 0.6341], ["O", 0.798, 0.7785, 0.0963], ["O", 0.7262, 0.7756, 0.3623], ["Nd", 0.5222, 0.6034, 0.7419], ["O", 0.112, 0.6124, 0.5866], ["O", 0.123, 0.1823, 0.1401], ["O", 0.0392, 0.9852, 0.3563], ["O", 0.2923, 0.2096, 0.4336], ["O", 0.168, 0.4321, 0.4315], ["O", 0.0347, 0.4023, 0.1859], ["Nd", 0.6433, 0.5943, 0.0378], ["In", 0.8922, 0.0769, 0.354], ["O", 0.321, 0.7304, 0.8621], ["Nd", 0.1948, 0.0199, 0.4808], ["O", 0.7665, 0.932, 0.7184], ["Nd", 0.8232, 0.3659, 0.2107], ["O", 0.9204, 0.2535, 0.3649], ["Nd", 0.2416, 0.1372, 0.7824], ["O", 0.4469, 0.5004, 0.0583], ["O", 0.0568, 0.69, 0.8211], ["Nd", 0.7814, 0.823, 0.8919], ["In", 0.5005, 0.1114, 0.6599], ["Nd", 0.9823, 0.5855, 0.9805], ["Nd", 0.4109, 0.8437, 0.2733], ["Nd", 0.2989, 0.6333, 0.0583], ["O", 0.955, 0.9349, 0.8903], ["O", 0.2989, 0.0049, 0.2942], ["O", 0.538, 0.7631, 0.1209], ["Nd", 0.6201, 0.597, 0.4359], ["O", 0.9449, 0.4219, 0.8478], ["O", 0.1095, 0.9589, 0.0837], ["O", 0.5521, 0.7603, 0.5814], ["Nd", 0.2143, 0.555, 0.7633], ["Nd", 0.8529, 0.6642, 0.2521], ["Nd", 0.8062, 0.5415, 0.7141], ["O", 0.6013, 0.2045, 0.9112], ["O", 0.1014, 0.7183, 0.0703], ["O", 0.393, 0.4725, 0.7864], ["Nd", 0.7654, 0.3314, 0.9075], ["O", 0.7917, 0.0744, 0.498], ["O", 0.558, 0.9556, 0.3837], ["O", 0.3503, 0.0229, 0.6176], ["O", 0.8662, 0.693, 0.601], ["O", 0.5337, 0.2222, 0.5237], ["Nd", 0.4482, 0.3444, 0.9151], ["Nd", 0.2889, 0.078, 0.0966], ["Nd", 0.6913, 0.8904, 0.5248], ["O", 0.1088, 0.8978, 0.6694], ["O", 0.2863, 0.8216, 0.4595], ["O", 0.6506, 0.3569, 0.0848], ["O", 0.1914, 0.3633, 0.6925], ["O", 0.8153, 0.6347, 0.8842], ["Nd", 0.5002, 0.4108, 0.2297], ["Nd", 0.35, 0.3499, 0.5633], ["Nd", 0.956, 0.0665, 0.045], ["Nd", 0.0118, 0.2995, 0.6988], ["Nd", 0.1508, 0.8503, 0.9173], ["O", 0.5887, 0.7379, 0.8799], ["O", 0.2916, 0.6795, 0.2537], ["O", 0.634, 0.4753, 0.8574], ["O", 0.6752, 0.983, 0.9665], ["O", 0.1762, 0.5034, 0.961], ["O", 0.8072, 0.0473, 0.2005], ["O", 0.3047, 0.9935, 0.9003], ["O", 0.0869, 0.1329, 0.6118], ["Nd", 0.2642, 0.6089, 0.4348], ["Nd", 0.9881, 0.5203, 0.4624], ["In", 0.0235, 0.7469, 0.6547], ["Nd", 0.4678, 0.8724, 0.9671], ["O", 0.8829, 0.3994, 0.5914], ["O", 0.8315, 0.5307, 0.1024], ["O", 0.6451, 0.5061, 0.6039], ["O", 0.873, 0.2483, 0.0488], ["O", 0.6515, 0.2666, 0.3143], ["O", 0.8112, 0.5068, 0.3735], ["Nd", 0.0965, 0.322, 0.004], ["Nd", 0.7312, 0.2749, 0.4938], ["O", 0.3124, 0.847, 0.0945], ["Nd", 0.1285, 0.8275, 0.2328], ["O", 0.504, 0.0014, 0.144], ["Nd", 0.9463, 0.0276, 0.7148], ["Nd", 0.6757, 0.892, 0.1976], ["O", 0.0524, 0.1649, 0.862], ["O", 0.8121, 0.1842, 0.7632], ["O", 0.2782, 0.2388, 0.9544], ["O", 0.0297, 0.679, 0.3377]]}, "structure_after_r2scan": {"lattice_angstrom": [[10.93, 0.068, 0.194], [0.068, 12.054, -0.495], [0.194, -0.495, 11.415]], "sites_fractional": [["Nd", 0.6177, 0.1459, 0.107], ["Nd", 0.4882, 0.1164, 0.3819], ["O", 0.3584, 0.6378, 0.6347], ["In", 0.7507, 0.0993, 0.8484], ["O", 0.366, 0.2127, 0.2502], ["O", 0.6503, 0.4897, 0.2655], ["O", 0.4428, 0.4597, 0.4493], ["Nd", 0.1742, 0.2287, 0.3517], ["O", 0.3701, 0.2064, 0.7474], ["Nd", 0.4097, 0.8202, 0.6325], ["O", 0.7922, 0.6948, 0.1094], ["O", 0.8637, 0.8448, 0.3152], ["Nd", 0.5338, 0.5943, 0.7721], ["O", 0.0794, 0.612, 0.5652], ["O", 0.0911, 0.1881, 0.1686], ["O", 0.0537, 0.031, 0.4048], ["O", 0.3076, 0.1852, 0.4872], ["O", 0.2079, 0.4133, 0.3521], ["O", 0.9723, 0.4569, 0.2169], ["Nd", 0.6189, 0.5812, 0.1], ["In", 0.9012, 0.0944, 0.3278], ["O", 0.3102, 0.6981, 0.9153], ["Nd", 0.2335, 0.0101, 0.5167], ["O", 0.6857, 0.9971, 0.6927], ["Nd", 0.7903, 0.3545, 0.1989], ["O", 0.9145, 0.2712, 0.3612], ["Nd", 0.2202, 0.1112, 0.824], ["O", 0.3211, 0.4375, 0.0886], ["O", 0.0334, 0.7076, 0.8054], ["Nd", 0.7529, 0.8441, 0.8019], ["In", 0.5302, 0.1139, 0.6866], ["Nd", 0.9251, 0.6019, 0.9567], ["Nd", 0.4295, 0.8256, 0.2913], ["Nd", 0.2447, 0.6237, 0.1063], ["O", 0.9185, 0.0012, 0.8389], ["O", 0.2961, 0.9923, 0.3161], ["O", 0.555, 0.7673, 0.1187], ["Nd", 0.611, 0.5729, 0.4496], ["O", 0.8987, 0.4582, 0.8082], ["O", 0.0847, 0.96, 0.0939], ["O", 0.5648, 0.7599, 0.4863], ["Nd", 0.2088, 0.5619, 0.7666], ["Nd", 0.9171, 0.6521, 0.2582], ["Nd", 0.8571, 0.5698, 0.6557], ["O", 0.5917, 0.197, 0.8529], ["O", 0.0522, 0.721, 0.0834], ["O", 0.3853, 0.4529, 0.778], ["Nd", 0.7374, 0.3632, 0.8885], ["O", 0.7957, 0.0778, 0.481], ["O", 0.6034, 0.9405, 0.3252], ["O", 0.4457, 0.998, 0.5655], ["O", 0.8854, 0.837, 0.6185], ["O", 0.5563, 0.2245, 0.5572], ["Nd", 0.4284, 0.3347, 0.9251], ["Nd", 0.2829, 0.0642, 0.1199], ["Nd", 0.7204, 0.889, 0.4742], ["O", 0.1871, 0.8974, 0.686], ["O", 0.2847, 0.807, 0.4561], ["O", 0.5705, 0.3295, 0.0828], ["O", 0.1746, 0.405, 0.6385], ["O", 0.7579, 0.6599, 0.8223], ["Nd", 0.4374, 0.3936, 0.2489], ["Nd", 0.3743, 0.346, 0.5969], ["Nd", 0.9644, 0.0984, 0.0287], ["Nd", 0.0216, 0.3126, 0.725], ["Nd", 0.1453, 0.8271, 0.9413], ["O", 0.5425, 0.7955, 0.7878], ["O", 0.4045, 0.6195, 0.2637], ["O", 0.5777, 0.4911, 0.9208], ["O", 0.6938, 0.9623, 0.9668], ["O", 0.1214, 0.5075, 0.9508], ["O", 0.8149, 0.0634, 0.1744], ["O", 0.2947, 0.9656, 0.9242], ["O", 0.1018, 0.1317, 0.6529], ["Nd", 0.2746, 0.6065, 0.4357], ["Nd", 0.0077, 0.4568, 0.4198], ["In", 0.0641, 0.7737, 0.6383], ["Nd", 0.4565, 0.8535, 0.9768], ["O", 0.9076, 0.3904, 0.5765], ["O", 0.7979, 0.4691, 0.045], ["O", 0.6583, 0.5043, 0.6259], ["O", 0.795, 0.2167, 0.0036], ["O", 0.641, 0.2318, 0.3024], ["O", 0.8358, 0.5853, 0.4373], ["Nd", 0.1323, 0.3508, 0.0651], ["Nd", 0.7545, 0.27, 0.5198], ["O", 0.2889, 0.8212, 0.1341], ["Nd", 0.1137, 0.8651, 0.2603], ["O", 0.484, 0.0058, 0.119], ["Nd", 0.9284, 0.0374, 0.634], ["Nd", 0.7263, 0.8791, 0.1571], ["O", 0.0591, 0.2327, 0.9074], ["O", 0.8285, 0.2079, 0.7129], ["O", 0.2878, 0.2101, 0.9935], ["O", 0.1242, 0.67, 0.2981]]}, "run_times": ["r²SCAN and HSE06 on the channel's crystal in our DFT code (8 atoms): 44 s on 16 vCPUs (Intel Xeon).", "melt, quench and vibrations of the glass with PET-MAD, 6 runs (95 atoms): 1,326 to 1,377 s each on 4 vCPUs (AMD EPYC).", "r²SCAN relaxation of the glass in our DFT code, 6 runs (95 atoms): 189 to 937 s each on 16 vCPUs (AMD EPYC).", "levels of the glass in our DFT code, once with HSE06 and twice with dielectric-dependent PBE0, 6 runs (95 atoms): 258 to 744 s each on 16 vCPUs (AMD EPYC, Intel Xeon).", "melt and quench of the insulator on the channel with PET-MAD, 10 runs (224 atoms): 914 to 1,237 s each on 16 vCPUs (AMD EPYC, Intel Xeon).", "r²SCAN relaxation of the stack in our DFT code, 10 runs (224 atoms): 381 to 754 s each on 16 vCPUs (AMD EPYC, Intel Xeon)."]}